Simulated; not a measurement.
{"formula": "TiFeAs", "space_group": "Pnma", "property": "plasma frequency and Fermi velocity", "method": {"name": "r²SCAN", "program": "The DFT code and BoltzTraP2 26.3.1", "known_error": "In our tests on 28 metals, its plasma frequencies missed the measured ones by 13% in the median and were mostly too high, most of all in the magnets Fe and FeSn, at 1.7 and 2.6 times the measured."}, "notes": ["BoltzTraP2 interpolated the bands from 2444 irreducible k-points. The sums over the Fermi surface are at 300 K, without spin–orbit coupling. The plasma frequency is Drude's, unscreened. All electrons are taken to have one mean free path λ, which isn't calculated. Correlations that make electrons heavier are left out.", "These are the figures of the magnetic order that is given, and can change much with that order.", "The remaining notes are on the crystal's structure and ground state.", "r²SCAN puts the magnetic metals Cr, Fe and Co too low in energy beside many of their compounds, so one that has been made can seem unstable, most of all where that element is among its competing phases.", "r²SCAN can give a metal moments that are too large, or that the real one lacks, and can choose the wrong order."], "caution": "The crystal's structure or ground state is in some doubt; see the notes after the results.", "values": {"plasma_frequency_eV": 2.01, "rms_fermi_velocity_1e5_m_per_s": 2.11, "resistivity_times_mean_free_path_1e-16_ohm_m2": 28.0, "lowest_plasma_frequency_eV": 1.91, "highest_plasma_frequency_eV": 2.18, "resistivity_times_mean_free_path_along_best_axis_1e-16_ohm_m2": 23.8, "resistivity_times_mean_free_path_along_worst_axis_1e-16_ohm_m2": 31.7}, "structure": {"cell": {"a": 6.328, "b": 3.553, "c": 7.541}, "sites": [["Ti", "4c", 0.0441, 0.25, 0.1658], ["Fe", "4c", 0.1296, 0.25, 0.5584], ["As", "4c", 0.2512, 0.25, 0.863]], "relaxed_in": "r²SCAN", "starting_structure": "a calculated one from the Open Quantum Materials Database"}, "ground_state": {"method": "r²SCAN", "program": "dft", "energy_above_hull_meV_per_atom": 38, "magnetic_order": "antiferromagnetic"}, "notes_on_the_results": {"notes": ["The plasma frequency is 2.18 eV along c, 1.94 along b and 1.91 along a, with a root mean square of 2.01. On their own k-mesh, these sums have 0.49 states per eV and atom at the Fermi level.", "The resistivity times λ is 23.8 × 10⁻¹⁶ Ω m² along c, 29.7 along a and 31.7 along b, with a harmonic mean of 28.0.", "The remaining notes are on the crystal's structure and ground state.", "Another structure of this formula, one from the Materials Project in space group P-62m, lies 10 meV per atom below the crystal."]}, "run_times": {"this_property": ["r²SCAN single point with band energies, 11 runs (12 atoms, 540 k-points, spin-polarised): from 22 s (bands at 427 k-points) to 83 s (bands at 320 k-points) on 16 vCPUs, summing to 11 min.", "BoltzTraP2, band interpolation and Boltzmann transport, 4 runs (12 atoms, 14 bands): from 4 s (350 irreducible k-points) to 30 s (2,444 irreducible k-points) on 4 vCPUs (AMD EPYC), summing to 46 s.", "Together these used 3.1 vCPU-hours."]}}